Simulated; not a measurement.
{"formula": "La4PdSe2S", "space_group": "P2/m", "property": "optical response and colour of a metal", "method": {"name": "r²SCAN+rVV10", "program": "dft", "known_error": "In our tests on 21 metals, its reflectance near 633 nm missed the measured one by 4 percentage points in the median, but by 19 to 28 in copper, TiN and AuAl₂, and in an earlier test by 38 in VN."}, "notes": ["The spectrum is that of independent particles, without local fields or spin–orbit coupling. The free electrons' damping isn't calculated, but taken as 0.1 eV. The transitions between bands are smeared by 0.1 eV, and their lifetimes, which would smooth peaks and dips, are left out.", "A reflectance is a flat surface's at normal incidence, and the colour is that of its mirror reflection in daylight. They and ε are means over polarisations. The film is free-standing and has that mean ε, and the sunlight is AM1.5G. The sphere is far smaller than the wavelength, and a value for a range is a mean over photon energy. The dip is the lowest clear local minimum from 390 to 750 nm, and its place is only rough.", "r²SCAN+rVV10 misplaces the f levels of La, so the transitions from or to them are unreliable.", "The lowest plasmon is taken as the first energy at which ε₁ rises through zero with an ε₂ under 2, or under 5 if that zero is sharp. The strongest peak of energy loss can lie far higher."], "values": {"unscreened_plasma_energy_of_free_electrons_eV": 2.55, "least_unscreened_plasma_energy_over_polarisations_eV": 2.18, "polarisation_of_plasmon_and_onset": "in the direction in which the crystal conducts best", "lowest_plasmon_eV": 1.94, "interband_onset_eV": null, "width_of_clear_window_above_plasmon_eV": 0.0, "reflectance_percent": {"450 nm": 23, "550 nm": 26, "633 nm": 26, "650 nm": 33}, "permittivity_at_633_nm": {"ε1": 0.51, "ε2": 4.0}, "dip_in_reflectance": {"wavelength_nm": 480, "reflectance_percent": 22}, "interband_ε2": {"0.5 eV": 39, "0.75 eV": 27, "1 eV": 19, "1.25 eV": 14, "1.5 eV": 11, "2 eV": 4.0, "3 eV": 5.3, "5 eV": 7.3}, "colour_CIELAB": {"L*": 57, "a*": -2, "b*": 3, "C*": 4}, "sunlight_absorbed_by_an_opaque_piece_percent": 56, "daylight_through_a_10_nm_film_percent": 60, "width_of_hyperbolic_range_eV": 0.0, "absorption_of_a_small_sphere_in_water_um2_per_um3": {"400 to 700 nm": 21, "700 to 1350 nm": 13}, "mean_interband_ε2_from_800_to_2500_nm": 21}, "structure": {"cell": {"a": 7.433, "b": 4.192, "c": 7.486, "beta": 109.7}, "sites": [["La", "2m", 0.2611, 0, 0.7563], ["La", "2n", 0.2437, 0.5, 0.2369], ["Pd", "1a", 0, 0, 0], ["Se", "1f", 0, 0.5, 0.5], ["Se", "1g", 0.5, 0, 0.5], ["S", "1e", 0.5, 0.5, 0]], "relaxed_in": "r²SCAN+rVV10", "starting_structure": "a calculated one from the Alexandria database"}, "ground_state": {"method": "r²SCAN+rVV10", "program": "dft", "energy_above_hull_meV_per_atom": 53, "magnetic_order": "none"}, "notes_on_the_results": {"notes": ["The free electrons' plasma energy is 2.55 eV (2.9 at 51° from c, 2.5 along b and 2.2 at 31° from a). The plasmon is given for light polarised in the direction in which the crystal conducts best. With the transitions between bands, the lowest plasmon lies at 1.94 eV, where that polarisation's ε₁ rises through zero and ε₂, with the free electrons' part, is 3.4. With such a loss a zero counts only if its width is under a fifth of its energy, and this one's width is 0.31 eV.", "Up to 8 eV, the mean ε₂ of the transitions between bands has a local peak of 9.3 at 5.2 eV. For light polarised in the direction in which the crystal conducts best, the ε₂ of the transitions between bands is already over 1 at 0.3 eV, the lowest energy that is looked at, so no onset is given. It is over 1 at the plasmon, so no clear window, in which it would stay under 1, opens there.", "At 633 nm, by axis, ε is −0.98 + 4.5i at 34° from a, 0.41 + 3.4i at 53° from c and 2.1 + 4.1i along b. Depending on the polarisation, the reflectance runs from 21 to 34%, a contrast of 13 points.", "Between 0.5 and 5 eV, a small sphere of it in water absorbs with its most prominent peak at 1.87 eV, where its cross-section for each volume is 33 μm² per μm³ and ε is −1.9 + 3.9i for the polarisation that absorbs most. The sphere's plasmon needs ε₁ near −3.5 and a small ε₂.", "From 0.45 eV to 1.23 eV, ε₁ is negative for one polarisation and positive for another, and that is the widest of several such stretches. But to count as hyperbolic it has to be larger in size than ε₂ in both, and no such range is 0.05 eV wide. Within that stretch it comes nearest at 0.92 eV, where ε is −19 + 22i along b and 7.7 + 23i at 34° from c."]}, "run_times": {"this_property": ["r²SCAN+rVV10 single point with independent-particle optics (8 atoms, 294 k-points, 147-point k-mesh for the optics, 165 bands, k·p interpolation between the k-points): 58 s on 16 vCPUs (AMD EPYC)."]}}